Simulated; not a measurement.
{"series": "on Si₀.₅Ge₀.₅(100), with OH on each dimer's Si and H on its Ge, on alternate sides of the row: TiL₄ binds at O–H and loses L as HL", "what_changes": "the ligand L", "about": "These values are gathered from the members' own records, and the series may have further members that aren't given here. A pair of members is compared in the methods that have both. The methods disagree on it if two put it in opposite orders, each by more than any stated margin, and it's otherwise too close to tell if one is within that margin. Signs are counted likewise. A percentage is null where the mean size is within the margin. Agreement between methods doesn't show that they're right.", "quantities": [{"quantity": "the barrier from the lowest earlier minimum on the surface to the saddle, in eV", "methods_and_checks": [{"for": ["Cl"], "about": "Plane-wave PAW DFT on slabs in the DFT code, with no zero-point terms. A learned potential proposed the structures, r²SCAN+rVV10 converged them, and any other method is a single point on those. This sort of step missed our check against measurements. Against 4 measured apparent activation energies, of silanes with silica's OH and of water with Al–CH₃, with zero-point terms added, r²SCAN+rVV10 was off by 0.27 eV on average (31% of their mean size), and too low in 2. On the same structures the error was 0.26 eV (30%) in HSE06-D3(BJ), 0.28 eV (33%) in rev-vdW-DF2, 0.48 eV (56%) in RPBE. Of 5 differences over 0.3 eV between those cases, r²SCAN+rVV10 had the right sign in 3, and was off by 0.45 eV (55%) on average. One reference was measured in supercritical CO₂, and one is our slope through two measured rates. No barrier of a metal precursor, or on a nitride, was checked. As a rough test of energies, one molecule's ligand exchanges in r²SCAN+rVV10 released this share of a whole cycle's measured heat, which includes the film's condensation: 72% for Al₂O₃. RPBE has no dispersion term, so can put a state that dispersion binds, as it does a large adsorbed molecule, far too high. The methods' agreement is therefore also counted without it. A value “on a cluster” is a hybrid's on the slab, corrected to the named method on a cluster that is cut from it, and so isn't independent of that hybrid's."}, {"for": ["NMe₂"], "about": "Plane-wave PAW DFT on slabs in the DFT code, with no zero-point terms. A learned potential proposed the structures, r²SCAN+rVV10 converged them, and any other method is a single point on those. This sort of step missed our check against measurements. Against 4 measured apparent activation energies, of silanes with silica's OH and of water with Al–CH₃, with zero-point terms added, r²SCAN+rVV10 was off by 0.27 eV on average (31% of their mean size), and too low in 2. On the same structures the error was 0.26 eV (30%) in HSE06-D3(BJ), 0.28 eV (33%) in rev-vdW-DF2, 0.48 eV (56%) in RPBE. Of 5 differences over 0.3 eV between those cases, r²SCAN+rVV10 had the right sign in 3, and was off by 0.45 eV (55%) on average. One reference was measured in supercritical CO₂, and one is our slope through two measured rates. No barrier of a metal precursor, or on a nitride, was checked. As a rough test of energies, one molecule's ligand exchanges in r²SCAN+rVV10 released this share of a whole cycle's measured heat, which includes the film's condensation: 72% for Al₂O₃. RPBE has no dispersion term, so can put a state that dispersion binds, as it does a large adsorbed molecule, far too high. The methods' agreement is therefore also counted without it."}], "members": [{"member": "Cl", "r²SCAN+rVV10": 0.58, "CCSD(T) on a cluster": 0.69, "HSE06-D3(BJ)": 0.6, "rev-vdW-DF2": 0.5, "RPBE": 0.45, "ωB97M-V on a cluster": 0.71}, {"member": "NMe₂", "r²SCAN+rVV10": 0.03, "HSE06-D3(BJ)": 0.07, "rev-vdW-DF2": 0.02, "RPBE": 0.06, "ωB97M-V": 0.1}], "agreement": {"margin": 0.03, "all methods but CCSD(T) on a cluster and RPBE and ωB97M-V on a cluster": {"on_each_member's_sign": {"agree": 1, "disagree": 0, "too_close_to_tell": 1}, "on_each_pair's_order": {"agree": 1, "disagree": 0}}, "all methods": {"on_each_member's_sign": {"agree": 1, "disagree": 0, "too_close_to_tell": 1}, "on_each_pair's_order": {"agree": 1, "disagree": 0}}, "HSE06-D3(BJ) against r²SCAN+rVV10": {"on_each_member's_sign": {"agree": 1, "disagree": 0, "too_close_to_tell": 1}, "on_each_pair's_order": {"agree": 1, "disagree": 0}, "mean_difference": 0.03, "mean_absolute_difference_as_percent_of_the_mean_size": 9.8, "mean_absolute_difference_in_changes_between_members_as_percent_of_their_mean_size": 3.6}, "rev-vdW-DF2 against r²SCAN+rVV10": {"on_each_member's_sign": {"agree": 1, "disagree": 0, "too_close_to_tell": 1}, "on_each_pair's_order": {"agree": 1, "disagree": 0}, "mean_difference": -0.045, "mean_absolute_difference_as_percent_of_the_mean_size": 14.8, "mean_absolute_difference_in_changes_between_members_as_percent_of_their_mean_size": 12.7}, "RPBE against r²SCAN+rVV10": {"on_each_member's_sign": {"agree": 1, "disagree": 0, "too_close_to_tell": 1}, "on_each_pair's_order": {"agree": 1, "disagree": 0}, "mean_difference": -0.05, "mean_absolute_difference_as_percent_of_the_mean_size": 26.2, "mean_absolute_difference_in_changes_between_members_as_percent_of_their_mean_size": 29.1}}}, {"quantity": "the largest rise on the whole way from the reactants to the products, any desorption included, in eV", "methods_and_checks": [{"for": ["Cl"], "about": "Plane-wave PAW DFT on slabs in the DFT code, with no zero-point terms. A learned potential proposed the structures, r²SCAN+rVV10 converged them, and any other method is a single point on those. This sort of step missed our check against measurements. Against 4 measured apparent activation energies, of silanes with silica's OH and of water with Al–CH₃, with zero-point terms added, r²SCAN+rVV10 was off by 0.27 eV on average (31% of their mean size), and too low in 2. On the same structures the error was 0.26 eV (30%) in HSE06-D3(BJ), 0.28 eV (33%) in rev-vdW-DF2, 0.48 eV (56%) in RPBE. Of 5 differences over 0.3 eV between those cases, r²SCAN+rVV10 had the right sign in 3, and was off by 0.45 eV (55%) on average. One reference was measured in supercritical CO₂, and one is our slope through two measured rates. No barrier of a metal precursor, or on a nitride, was checked. As a rough test of energies, one molecule's ligand exchanges in r²SCAN+rVV10 released this share of a whole cycle's measured heat, which includes the film's condensation: 72% for Al₂O₃. RPBE has no dispersion term, so can put a state that dispersion binds, as it does a large adsorbed molecule, far too high. The methods' agreement is therefore also counted without it. A value “on a cluster” is a hybrid's on the slab, corrected to the named method on a cluster that is cut from it, and so isn't independent of that hybrid's."}, {"for": ["NMe₂"], "about": "Plane-wave PAW DFT on slabs in the DFT code, with no zero-point terms. A learned potential proposed the structures, r²SCAN+rVV10 converged them, and any other method is a single point on those. This sort of step missed our check against measurements. Against 4 measured apparent activation energies, of silanes with silica's OH and of water with Al–CH₃, with zero-point terms added, r²SCAN+rVV10 was off by 0.27 eV on average (31% of their mean size), and too low in 2. On the same structures the error was 0.26 eV (30%) in HSE06-D3(BJ), 0.28 eV (33%) in rev-vdW-DF2, 0.48 eV (56%) in RPBE. Of 5 differences over 0.3 eV between those cases, r²SCAN+rVV10 had the right sign in 3, and was off by 0.45 eV (55%) on average. One reference was measured in supercritical CO₂, and one is our slope through two measured rates. No barrier of a metal precursor, or on a nitride, was checked. As a rough test of energies, one molecule's ligand exchanges in r²SCAN+rVV10 released this share of a whole cycle's measured heat, which includes the film's condensation: 72% for Al₂O₃. RPBE has no dispersion term, so can put a state that dispersion binds, as it does a large adsorbed molecule, far too high. The methods' agreement is therefore also counted without it."}], "members": [{"member": "Cl", "r²SCAN+rVV10": 0.58, "CCSD(T) on a cluster": 0.69, "HSE06-D3(BJ)": 0.6, "rev-vdW-DF2": 0.5, "RPBE": 0.79, "ωB97M-V on a cluster": 0.71}, {"member": "NMe₂", "r²SCAN+rVV10": 0.33, "HSE06-D3(BJ)": 0.19, "rev-vdW-DF2": 0.23, "RPBE": 0.42, "ωB97M-V": 0.29}], "agreement": {"margin": 0.03, "all methods but CCSD(T) on a cluster and RPBE and ωB97M-V on a cluster": {"on_each_member's_sign": {"agree": 2, "disagree": 0}, "on_each_pair's_order": {"agree": 1, "disagree": 0}}, "all methods": {"on_each_member's_sign": {"agree": 2, "disagree": 0}, "on_each_pair's_order": {"agree": 1, "disagree": 0}}, "HSE06-D3(BJ) against r²SCAN+rVV10": {"on_each_member's_sign": {"agree": 2, "disagree": 0}, "on_each_pair's_order": {"agree": 1, "disagree": 0}, "mean_difference": -0.06, "mean_absolute_difference_as_percent_of_the_mean_size": 17.6, "mean_absolute_difference_in_changes_between_members_as_percent_of_their_mean_size": 64.0}, "rev-vdW-DF2 against r²SCAN+rVV10": {"on_each_member's_sign": {"agree": 2, "disagree": 0}, "on_each_pair's_order": {"agree": 1, "disagree": 0}, "mean_difference": -0.09, "mean_absolute_difference_as_percent_of_the_mean_size": 19.8, "mean_absolute_difference_in_changes_between_members_as_percent_of_their_mean_size": 8.0}, "RPBE against r²SCAN+rVV10": {"on_each_member's_sign": {"agree": 2, "disagree": 0}, "on_each_pair's_order": {"agree": 1, "disagree": 0}, "mean_difference": 0.15, "mean_absolute_difference_as_percent_of_the_mean_size": 33.0, "mean_absolute_difference_in_changes_between_members_as_percent_of_their_mean_size": 48.0}}}, {"quantity": "the saddle's energy from the gas, in eV", "methods_and_checks": [{"for": ["Cl"], "about": "Plane-wave PAW DFT on slabs in the DFT code, with no zero-point terms. A learned potential proposed the structures, r²SCAN+rVV10 converged them, and any other method is a single point on those. This sort of step missed our check against measurements. Against 4 measured apparent activation energies, of silanes with silica's OH and of water with Al–CH₃, with zero-point terms added, r²SCAN+rVV10 was off by 0.27 eV on average (31% of their mean size), and too low in 2. On the same structures the error was 0.26 eV (30%) in HSE06-D3(BJ), 0.28 eV (33%) in rev-vdW-DF2, 0.48 eV (56%) in RPBE. Of 5 differences over 0.3 eV between those cases, r²SCAN+rVV10 had the right sign in 3, and was off by 0.45 eV (55%) on average. One reference was measured in supercritical CO₂, and one is our slope through two measured rates. No barrier of a metal precursor, or on a nitride, was checked. As a rough test of energies, one molecule's ligand exchanges in r²SCAN+rVV10 released this share of a whole cycle's measured heat, which includes the film's condensation: 72% for Al₂O₃. RPBE has no dispersion term, so can put a state that dispersion binds, as it does a large adsorbed molecule, far too high. The methods' agreement is therefore also counted without it. A value “on a cluster” is a hybrid's on the slab, corrected to the named method on a cluster that is cut from it, and so isn't independent of that hybrid's."}, {"for": ["NMe₂"], "about": "Plane-wave PAW DFT on slabs in the DFT code, with no zero-point terms. A learned potential proposed the structures, r²SCAN+rVV10 converged them, and any other method is a single point on those. This sort of step missed our check against measurements. Against 4 measured apparent activation energies, of silanes with silica's OH and of water with Al–CH₃, with zero-point terms added, r²SCAN+rVV10 was off by 0.27 eV on average (31% of their mean size), and too low in 2. On the same structures the error was 0.26 eV (30%) in HSE06-D3(BJ), 0.28 eV (33%) in rev-vdW-DF2, 0.48 eV (56%) in RPBE. Of 5 differences over 0.3 eV between those cases, r²SCAN+rVV10 had the right sign in 3, and was off by 0.45 eV (55%) on average. One reference was measured in supercritical CO₂, and one is our slope through two measured rates. No barrier of a metal precursor, or on a nitride, was checked. As a rough test of energies, one molecule's ligand exchanges in r²SCAN+rVV10 released this share of a whole cycle's measured heat, which includes the film's condensation: 72% for Al₂O₃. RPBE has no dispersion term, so can put a state that dispersion binds, as it does a large adsorbed molecule, far too high. The methods' agreement is therefore also counted without it."}], "members": [{"member": "Cl", "r²SCAN+rVV10": -0.28, "CCSD(T) on a cluster": -0.32, "HSE06-D3(BJ)": -0.39, "rev-vdW-DF2": -0.23, "RPBE": 0.79, "ωB97M-V on a cluster": -0.31}, {"member": "NMe₂", "r²SCAN+rVV10": -0.91, "HSE06-D3(BJ)": -0.93, "rev-vdW-DF2": -0.85, "RPBE": 0.42, "ωB97M-V": -0.82}], "agreement": {"margin": 0.03, "all methods but CCSD(T) on a cluster and RPBE and ωB97M-V on a cluster": {"on_each_member's_sign": {"agree": 2, "disagree": 0}, "on_each_pair's_order": {"agree": 1, "disagree": 0}}, "all methods": {"on_each_member's_sign": {"agree": 0, "disagree": 2}, "on_each_pair's_order": {"agree": 1, "disagree": 0}}, "HSE06-D3(BJ) against r²SCAN+rVV10": {"on_each_member's_sign": {"agree": 2, "disagree": 0}, "on_each_pair's_order": {"agree": 1, "disagree": 0}, "mean_difference": -0.065, "mean_absolute_difference_as_percent_of_the_mean_size": 10.9, "mean_absolute_difference_in_changes_between_members_as_percent_of_their_mean_size": 14.3}, "rev-vdW-DF2 against r²SCAN+rVV10": {"on_each_member's_sign": {"agree": 2, "disagree": 0}, "on_each_pair's_order": {"agree": 1, "disagree": 0}, "mean_difference": 0.055, "mean_absolute_difference_as_percent_of_the_mean_size": 9.2, "mean_absolute_difference_in_changes_between_members_as_percent_of_their_mean_size": 1.6}, "RPBE against r²SCAN+rVV10": {"on_each_member's_sign": {"agree": 0, "disagree": 2}, "on_each_pair's_order": {"agree": 1, "disagree": 0}, "mean_difference": 1.2, "mean_absolute_difference_as_percent_of_the_mean_size": 201.7, "mean_absolute_difference_in_changes_between_members_as_percent_of_their_mean_size": 41.3}}}, {"quantity": "the adsorption energy, in eV", "methods_and_checks": [{"for": ["Cl"], "about": "Plane-wave PAW DFT on slabs in the DFT code, with no zero-point terms. A learned potential proposed the structures, r²SCAN+rVV10 converged them, and any other method is a single point on those. This sort of step missed our check against measurements. Against 4 measured apparent activation energies, of silanes with silica's OH and of water with Al–CH₃, with zero-point terms added, r²SCAN+rVV10 was off by 0.27 eV on average (31% of their mean size), and too low in 2. On the same structures the error was 0.26 eV (30%) in HSE06-D3(BJ), 0.28 eV (33%) in rev-vdW-DF2, 0.48 eV (56%) in RPBE. Of 5 differences over 0.3 eV between those cases, r²SCAN+rVV10 had the right sign in 3, and was off by 0.45 eV (55%) on average. One reference was measured in supercritical CO₂, and one is our slope through two measured rates. No barrier of a metal precursor, or on a nitride, was checked. As a rough test of energies, one molecule's ligand exchanges in r²SCAN+rVV10 released this share of a whole cycle's measured heat, which includes the film's condensation: 72% for Al₂O₃. RPBE has no dispersion term, so can put a state that dispersion binds, as it does a large adsorbed molecule, far too high. The methods' agreement is therefore also counted without it. A value “on a cluster” is a hybrid's on the slab, corrected to the named method on a cluster that is cut from it, and so isn't independent of that hybrid's."}, {"for": ["NMe₂"], "about": "Plane-wave PAW DFT on slabs in the DFT code, with no zero-point terms. A learned potential proposed the structures, r²SCAN+rVV10 converged them, and any other method is a single point on those. This sort of step missed our check against measurements. Against 4 measured apparent activation energies, of silanes with silica's OH and of water with Al–CH₃, with zero-point terms added, r²SCAN+rVV10 was off by 0.27 eV on average (31% of their mean size), and too low in 2. On the same structures the error was 0.26 eV (30%) in HSE06-D3(BJ), 0.28 eV (33%) in rev-vdW-DF2, 0.48 eV (56%) in RPBE. Of 5 differences over 0.3 eV between those cases, r²SCAN+rVV10 had the right sign in 3, and was off by 0.45 eV (55%) on average. One reference was measured in supercritical CO₂, and one is our slope through two measured rates. No barrier of a metal precursor, or on a nitride, was checked. As a rough test of energies, one molecule's ligand exchanges in r²SCAN+rVV10 released this share of a whole cycle's measured heat, which includes the film's condensation: 72% for Al₂O₃. RPBE has no dispersion term, so can put a state that dispersion binds, as it does a large adsorbed molecule, far too high. The methods' agreement is therefore also counted without it."}], "members": [{"member": "Cl", "r²SCAN+rVV10": -0.86, "CCSD(T) on a cluster": -1.01, "HSE06-D3(BJ)": -0.99, "rev-vdW-DF2": -0.73, "RPBE": 0.34, "ωB97M-V on a cluster": -1.02}, {"member": "NMe₂", "r²SCAN+rVV10": -0.95, "HSE06-D3(BJ)": -1.0, "rev-vdW-DF2": -0.87, "RPBE": 0.36, "ωB97M-V": -0.92}], "agreement": {"margin": 0.03, "all methods but CCSD(T) on a cluster and RPBE and ωB97M-V on a cluster": {"on_each_member's_sign": {"agree": 2, "disagree": 0}, "on_each_pair's_order": {"agree": 0, "disagree": 0, "too_close_to_tell": 1}}, "all methods": {"on_each_member's_sign": {"agree": 0, "disagree": 2}, "on_each_pair's_order": {"agree": 0, "disagree": 0, "too_close_to_tell": 1}}, "HSE06-D3(BJ) against r²SCAN+rVV10": {"on_each_member's_sign": {"agree": 2, "disagree": 0}, "on_each_pair's_order": {"agree": 0, "disagree": 0, "too_close_to_tell": 1}, "mean_difference": -0.09, "mean_absolute_difference_as_percent_of_the_mean_size": 9.9, "mean_absolute_difference_in_changes_between_members_as_percent_of_their_mean_size": 88.9}, "rev-vdW-DF2 against r²SCAN+rVV10": {"on_each_member's_sign": {"agree": 2, "disagree": 0}, "on_each_pair's_order": {"agree": 1, "disagree": 0}, "mean_difference": 0.105, "mean_absolute_difference_as_percent_of_the_mean_size": 11.6, "mean_absolute_difference_in_changes_between_members_as_percent_of_their_mean_size": 55.6}, "RPBE against r²SCAN+rVV10": {"on_each_member's_sign": {"agree": 0, "disagree": 2}, "on_each_pair's_order": {"agree": 0, "disagree": 0, "too_close_to_tell": 1}, "mean_difference": 1.25, "mean_absolute_difference_as_percent_of_the_mean_size": 138.7, "mean_absolute_difference_in_changes_between_members_as_percent_of_their_mean_size": 122.2}}}, {"quantity": "the reaction energy, in eV", "methods_and_checks": [{"for": ["Cl"], "about": "Plane-wave PAW DFT on slabs in the DFT code, with no zero-point terms. A learned potential proposed the structures, r²SCAN+rVV10 converged them, and any other method is a single point on those. This sort of step missed our check against measurements. Against 4 measured apparent activation energies, of silanes with silica's OH and of water with Al–CH₃, with zero-point terms added, r²SCAN+rVV10 was off by 0.27 eV on average (31% of their mean size), and too low in 2. On the same structures the error was 0.26 eV (30%) in HSE06-D3(BJ), 0.28 eV (33%) in rev-vdW-DF2, 0.48 eV (56%) in RPBE. Of 5 differences over 0.3 eV between those cases, r²SCAN+rVV10 had the right sign in 3, and was off by 0.45 eV (55%) on average. One reference was measured in supercritical CO₂, and one is our slope through two measured rates. No barrier of a metal precursor, or on a nitride, was checked. As a rough test of energies, one molecule's ligand exchanges in r²SCAN+rVV10 released this share of a whole cycle's measured heat, which includes the film's condensation: 72% for Al₂O₃. RPBE has no dispersion term, so can put a state that dispersion binds, as it does a large adsorbed molecule, far too high. The methods' agreement is therefore also counted without it. A value “on a cluster” is a hybrid's on the slab, corrected to the named method on a cluster that is cut from it, and so isn't independent of that hybrid's."}, {"for": ["NMe₂"], "about": "Plane-wave PAW DFT on slabs in the DFT code, with no zero-point terms. A learned potential proposed the structures, r²SCAN+rVV10 converged them, and any other method is a single point on those. This sort of step missed our check against measurements. Against 4 measured apparent activation energies, of silanes with silica's OH and of water with Al–CH₃, with zero-point terms added, r²SCAN+rVV10 was off by 0.27 eV on average (31% of their mean size), and too low in 2. On the same structures the error was 0.26 eV (30%) in HSE06-D3(BJ), 0.28 eV (33%) in rev-vdW-DF2, 0.48 eV (56%) in RPBE. Of 5 differences over 0.3 eV between those cases, r²SCAN+rVV10 had the right sign in 3, and was off by 0.45 eV (55%) on average. One reference was measured in supercritical CO₂, and one is our slope through two measured rates. No barrier of a metal precursor, or on a nitride, was checked. As a rough test of energies, one molecule's ligand exchanges in r²SCAN+rVV10 released this share of a whole cycle's measured heat, which includes the film's condensation: 72% for Al₂O₃. RPBE has no dispersion term, so can put a state that dispersion binds, as it does a large adsorbed molecule, far too high. The methods' agreement is therefore also counted without it."}], "members": [{"member": "Cl", "r²SCAN+rVV10": -0.48, "HSE06-D3(BJ)": -0.67, "rev-vdW-DF2": -0.48, "RPBE": -0.04}, {"member": "NMe₂", "r²SCAN+rVV10": -1.46, "HSE06-D3(BJ)": -1.59, "rev-vdW-DF2": -1.37, "RPBE": -0.72, "ωB97M-V": -1.53}], "agreement": {"margin": 0.03, "all methods but RPBE": {"on_each_member's_sign": {"agree": 2, "disagree": 0}, "on_each_pair's_order": {"agree": 1, "disagree": 0}}, "all methods": {"on_each_member's_sign": {"agree": 2, "disagree": 0}, "on_each_pair's_order": {"agree": 1, "disagree": 0}}, "HSE06-D3(BJ) against r²SCAN+rVV10": {"on_each_member's_sign": {"agree": 2, "disagree": 0}, "on_each_pair's_order": {"agree": 1, "disagree": 0}, "mean_difference": -0.16, "mean_absolute_difference_as_percent_of_the_mean_size": 16.5, "mean_absolute_difference_in_changes_between_members_as_percent_of_their_mean_size": 6.1}, "rev-vdW-DF2 against r²SCAN+rVV10": {"on_each_member's_sign": {"agree": 2, "disagree": 0}, "on_each_pair's_order": {"agree": 1, "disagree": 0}, "mean_difference": 0.045, "mean_absolute_difference_as_percent_of_the_mean_size": 4.6, "mean_absolute_difference_in_changes_between_members_as_percent_of_their_mean_size": 9.2}, "RPBE against r²SCAN+rVV10": {"on_each_member's_sign": {"agree": 2, "disagree": 0}, "on_each_pair's_order": {"agree": 1, "disagree": 0}, "mean_difference": 0.59, "mean_absolute_difference_as_percent_of_the_mean_size": 60.8, "mean_absolute_difference_in_changes_between_members_as_percent_of_their_mean_size": 30.6}}}]}